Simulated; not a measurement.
{"formula": "TmCoC", "space_group": "P4_2/mmc", "property": "magnetic ground state among collinear orders", "method": {"name": "r²SCAN", "program": "our DFT code", "known_error": "On metals of V to Ni other than oxides and halides in our tests, it told rightly whether a magnet has a net moment or is an antiferromagnet in 82 of 96, made strong magnets' net moments 14% too large on average, and gave moments to 13 of 22 that have no magnetic order. Its competing phases and elements may have used one too. Put on one zero, their energies agreed within 0.13 meV per atom in nine of ten, but about one magnetic run in fifty ended in another state."}, "notes": ["The moments are spins alone, and a site's is that within a sphere whose radius is about 0.4 of its atom's shortest bond.", "Tm is calculated as trivalent, with its 4f electrons held in the core, so their moment and levels are left out. Its PAW file is pslibrary's, regenerated with an added f projector that was set by agreement with VASP.", "r²SCAN can give a metal moments that are too large, or that the real one lacks, and can choose the wrong order."], "caution": "Some of these results are doubtful; see the notes after them.", "values": {"magnetic_order_without_4f_moments": "antiferromagnetic", "kind_of_order_is_decided_in_this_method": true, "net_moment_without_4f_moments_μB_per_formula_unit": 0.0, "site_moments_without_4f_moments_μB": {"Co": [1.31, -1.31]}, "list_of_orders": [{"order": "the ground state's order (spins opposed in half of the Co–Co pairs at 3.35 Å, all of the bridged Co–Co pairs at 3.60 Å, none of the other Co–Co pairs at 3.60 Å and all of the Co–Co pairs at 6.70 Å)", "energy_meV_per_magnetic_atom": -57}, {"order": "spins opposed in half of the Co–Co pairs at 3.35 Å, all of the bridged Co–Co pairs at 3.60 Å, none of the other Co–Co pairs at 3.60 Å and none of the Co–Co pairs at 6.70 Å", "energy_meV_per_magnetic_atom": -55}, {"order": "spins opposed in all of the Co–Co pairs at 3.35 Å, all of the bridged Co–Co pairs at 3.60 Å, all of the other Co–Co pairs at 3.60 Å and none of the Co–Co pairs at 6.70 Å", "energy_meV_per_magnetic_atom": -45}, {"order": "parallel spins (1.0 μB on Co)", "energy_meV_per_magnetic_atom": 0}]}, "structure": {"cell": {"a": 3.605, "c": 6.714}, "sites": [["Tm", "2e", 0, 0, 0.25], ["Co", "2b", 0.5, 0.5, 0], ["C", "2c", 0, 0.5, 0]], "relaxed_in": "r²SCAN", "starting_structure": "a calculated one from the Materials Project"}, "ground_state": {"method": "r²SCAN", "program": "our DFT code", "energy_above_hull_meV_per_atom": 0}, "notes_on_the_results": {"notes": ["By their coarse meshes of k-points, the list's energies can be several meV off.", "Spins are opposed in half of the Co–Co pairs at 3.36 Å and in half at 3.61 Å.", "This is the lowest state found from 12 collinear starts. The list's distances and energies, per Co, are from rougher runs with fewer k-points, on the structure relaxed from parallel spins. With the two compared states relaxed and with the full k-points, this state lies 59 meV per Co below parallel spins. The list leaves out further states, from −38 up."]}}